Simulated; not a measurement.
{"formula": "Cs2LiAsI6", "space_group": "Fm-3m", "property": "refractive index and optical absorption", "method": {"name": "r²SCAN with spin–orbit coupling, by independent particles, with the shift that would give HSE06's gap without the coupling, and without excitons, local fields or phonons", "program": "dft", "known_error": "In our tests it missed 15 measured gaps of compounds of Tl, Pb or Bi by 0.4 eV on average, mostly too low, and eight refractive indices were 4% too high."}, "notes": ["Each transition is smeared by 0.1 eV, which limits how well an onset is placed.", "The onsets share the error of HSE06's gap. In our tests on 150 semiconductors to which it gave 1 to 4 eV, HSE06 missed the measured gap by 0.3 eV on average, and was up to about 1 eV too narrow in ionic ones.", "The remaining notes are on the crystal's structure and ground state.", "The gap of a halide in r²SCAN+rVV10 is typically 25 to 35% too narrow, by our tests.", "With spin–orbit coupling a gap in r²SCAN+rVV10 is usually too narrow, so it needn't be nearer the real one than the gap without."], "caution": "Some of these results are doubtful; see the notes after them.", "values": {"refractive_index_at_long_wavelengths": 2.4, "electronic_permittivity": 5.75, "refractive_index_at_589_nm": 2.87, "abbe_number": null, "onset_of_direct_absorption_at_1_per_μm_eV": 2.22, "onset_above_band_gap_eV": 0.3, "onset_of_direct_absorption_at_10_per_μm_eV": 2.43, "direct_absorption_at_589_nm_per_μm": 0, "efficiency_of_an_ideal_solar_cell_0.5_μm_thick_by_direct_absorption_percent": 15.0}, "structure": {"cell": {"a": 11.613}, "sites": [["Cs", "8c", 0.25, 0.25, 0.25], ["Li", "4a", 0, 0, 0], ["As", "4b", 0.5, 0.5, 0.5], ["I", "24e", 0.254, 0, 0]], "relaxed_in": "r²SCAN+rVV10", "starting_structure": "a calculated one from the Alexandria database"}, "ground_state": {"method": "r²SCAN+rVV10", "program": "dft", "energy_above_hull_meV_per_atom": 40, "magnetic_order": "none"}, "notes_on_the_results": {"notes": ["Every transition is moved up by 0.45 eV, which without the coupling would make the least direct gap 2.49 eV, as in HSE06. The coupling narrows r²SCAN's least direct gap by 0.27 eV, to 1.77 eV, which the shift makes 2.22 eV. It narrows r²SCAN's band gap by 0.21 eV, and the same change turns the 2.13 eV in HSE06 into 1.92 eV.", "Up to 9 eV, the mean ε₂, smoothed by 0.1 eV, has peaks of 9.5 at 3.7 eV and 6.1 at 7.1 eV.", "The index rises by 0.4731 from 656 to 486 nm, for an Abbe number of 4.0, which doesn't count, since the crystal absorbs at or near those wavelengths.", "Sunlight (AM1.5G) offers 16.4 mA/cm² above the band gap of 1.92 eV, of which a film 500 nm thick on a mirror, with no reflection at its front, absorbs 10.1 by direct transitions. With only the radiative loss of a perfect absorber with that gap, a film's efficiency would be 15.0%. With so indirect a gap a real film also absorbs with a phonon's help, as silicon does, and could be far more efficient.", "Without the coupling, by the same functional and shift, absorption would reach 1 per μm at 2.49 eV, which is 0.36 eV above its band gap of 2.13 eV; the index at 589 nm would be 2.73; a film's efficiency would be 10.6%."]}, "run_times": {"this_property": ["r²SCAN single point, 2 runs (10 atoms): 7 s (3×3×3 k-mesh) and 11 s (5×5×5 k-mesh) on 4 vCPUs (Intel Xeon).", "r²SCAN single point with band energies, 3 runs (10 atoms, 3×3×3 k-mesh): from 9 s (bands at 7 k-points) to 15 s (bands at 22 k-points) on 4 vCPUs (Intel Xeon), summing to 35 s.", "HSE06 single point with band energies (10 atoms, 3×3×3 k-mesh, bands at 3 k-points): 16 s on 16 vCPUs (Intel Xeon).", "r²SCAN+SOC single point with band energies (10 atoms, 3×3×3 k-mesh, with a search for the band edges over many further k-points): 13 s on 16 vCPUs (Intel Xeon).", "r²SCAN+SOC single point with independent-particle optics (10 atoms, 4×4×4 k-mesh, 24×24×24 k-mesh for the optics, 270 bands): 15 min on 16 vCPUs (Intel Xeon).", "r²SCAN single point with independent-particle optics (10 atoms, 4×4×4 k-mesh, 24×24×24 k-mesh for the optics, 135 bands): 1.8 min on 16 vCPUs (Intel Xeon).", "r²SCAN single point with independent-particle optics (10 atoms, 4×4×4 k-mesh, 135 bands, k·p interpolation between the k-points): 41 s on 4 vCPUs (Intel Xeon).", "Together these used 4.8 vCPU-hours."]}}